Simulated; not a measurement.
{"formula": "Tl2CuCl2F2", "space_group": "Cmce", "property": "Bader charges", "method": {"name": "r²SCAN+U+rVV10 (U = 3 eV on Cu), with Bader's analysis of the density", "program": "our DFT code", "known_error": "In our tests on over 100 crystals, our DFT code's and VASP's mean charges of an element differed by 0.01 e in the median, and by about 0.3 e at most, in perchlorates, where our DFT code's match a calculation with all the electrons."}, "notes": ["A Bader charge is not an oxidation state: in a salt it's usually smaller, and in an alloy it also counts how the atoms share the space.", "Our own script averages the atoms' charges, and gives any maximum of the density on a bond between two like atoms of a non-metal or metalloid to those atoms.", "The values leave out spin–orbit coupling.", "The remaining notes are on the crystal's structure and ground state.", "In our tests on five chlorides and bromides, the gap in r²SCAN with a U was up to 1.5 eV too narrow. We have tested no fluoride, whose gap may be several eV too narrow.", "r²SCAN+U+rVV10 can choose the wrong magnetic order, or give one to a crystal that really has none.", "Where Cu is beyond divalent, the gap and the moments can be false: r²SCAN with a U gave both to LaCuO₃, whose films are paramagnetic metals (Wang et al., arXiv:2504.07369, 2025)."], "values": {"mean_charges_e": {"Tl": 0.8, "Cu": 1.23, "Cl": -0.65, "F": -0.77}, "mean_basin_volumes_Å3": {"Tl": 27.3, "Cu": 10.2, "Cl": 28.5, "F": 13.0}}, "structure": {"cell": {"a": 14.795, "b": 6.323, "c": 6.323}, "sites": [["Tl", "8d", 0.3753, 0, 0], ["Cu", "4a", 0, 0, 0], ["Cl", "8d", 0.1566, 0, 0], ["F", "8f", 0, 0.212, 0.212]], "relaxed_in": "r²SCAN+U+rVV10 (U = 3 eV on Cu)", "starting_structure": "a calculated one, made by putting other elements into a structure from the Materials Project or the Crystallography Open Database and relaxing it with the learned potential PET-OMat"}, "ground_state": {"method": "r²SCAN+U+rVV10", "program": "our DFT code", "energy_above_hull_meV_per_atom": 5, "magnetic_order": "antiferromagnetic"}, "run_times": {"this_property": ["Our DFT code, r²SCAN+U+rVV10 single point with Bader charges (28 atoms, 72 k-points, spin-polarised): 1.8 min on 16 vCPUs (Intel Xeon)."]}}